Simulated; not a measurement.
{"formula": "RhIrPd", "space_group": "P-3m1", "property": "orbital make-up of the electronic states", "method": {"name": "r²SCAN, with Löwdin's projections of the states", "program": "our DFT code", "known_error": "In our tests on 61 crystals, our DFT code and VASP agreed within 0.05 eV on a centre and 1 point on a share nine times in ten, but another choice of orbitals often changes a share by 10 to 60% of itself, and typically moves a centre by 0.1 eV, or by 0.3 for an early metal's d and 0.7 for a metal's p."}, "notes": ["Our DFT code projects the states on free atoms' orbitals, made orthogonal by Löwdin's method, and our own script averages over energy, so counts and shares are approximate.", "A shell's centre is the mean energy of the middle 80% of its filled states, over all its element's atoms, and its marks are the means around their 10% and 90% points. Its count includes its share of the bonds, so a formally empty shell has one too.", "Energies are from the Fermi level, and states are counted down to −12 eV. A shell may have gaps between its marks, so its centre is a mean and needn't be a level. Weight in a distant band can pull a mark far out, and the centre too.", "Densities of states are of both spins, and are converged to about 5%, except beside narrow peaks and in dips. Those at the Fermi level are averaged over about 0.1 eV, so beside a steep edge they take in its tail.", "The rest of the states lies in shells that aren't named, such as most elements' outer s, or in no orbital, as between the atoms. Most metals' empty p shells aren't projected on, so their neighbours' counts and shares take in part of that weight.", "These states are calculated without spin–orbit coupling, which would split Ir 5d."], "structure": {"cell": {"a": 2.719, "c": 13.355}, "sites": [["Rh", "2c", 0, 0, 0.2448], ["Ir", "2d", "1/3", "2/3", 0.0823], ["Pd", "2d", "1/3", "2/3", 0.5864]], "relaxed_in": "r²SCAN", "starting_structure": "a calculated one from the Alexandria database"}, "values": {"filled_shells": {"Rh 4d": {"electrons_per_atom": 8.1, "centre_eV": -2.95, "lower_mark_eV": -5.5, "upper_mark_eV": -0.6}, "Ir 5d": {"electrons_per_atom": 7.8, "centre_eV": -4.0, "lower_mark_eV": -6.9, "upper_mark_eV": -1.0}, "Pd 4d": {"electrons_per_atom": 9.3, "centre_eV": -2.81, "lower_mark_eV": -4.9, "upper_mark_eV": -0.6}}, "states_at_the_fermi_level_per_eV_per_atom": 1.34, "mean_states_per_eV_per_atom_in_ranges_from_the_fermi_level": {"−1.5 to 0 eV": 1.28, "−0.3 to 0 eV": 1.3, "0 to 0.3 eV": 1.07, "0 to 1.5 eV": 0.88}, "shares_at_the_fermi_level_percent": {"Rh 4d": 39, "Pd 4d": 35, "Ir 5d": 22, "the rest": 5}, "states_at_the_fermi_level_per_eV_per_atom_of_its_element": {"Rh 4d": 1.56, "Ir 5d": 0.87, "Pd 4d": 1.41}}, "ground_state": {"method": "r²SCAN", "program": "our DFT code", "energy_above_hull_meV_per_atom": 29, "magnetic_order": "none"}, "notes_on_the_results": {"notes": ["Within 1.5 eV of the Fermi level the density of states, per eV and atom and averaged over about 0.1 eV, is highest (1.50) at the lower end of that range. Within 1.5 eV of the Fermi level it is lowest (0.24) at the upper end of that range."]}, "run_times": {"this_property": ["Our DFT code, r²SCAN single point with density of states (6 atoms, 675 k-points, 3,920-point k-mesh for the density of states): 11 s on 16 vCPUs (AMD EPYC)."]}}